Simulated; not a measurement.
{"material": "amorphous Zn₅₂In₃₃Si₁₅ oxide", "family": "amorphous oxide semiconductors", "design": {"base": "Zn", "second": "Si", "second_percent": 15, "third": "In", "third_percent": 33, "fourth": null, "fourth_percent": 0}, "nominal_atomic_percent": {"In": 14.25, "O": 56.8, "Si": 6.48, "Zn": 22.46}, "method": "One cell of this glass, which learned potentials quenched from the melt and DFT then relaxed. One cell's values scatter about the glass's. Springs kept the hot anions from pairing. So fast a quench leaves more disorder than a real glass has, and the composition may really crystallise or unmix. VASP then calculated the cells in r²SCAN+rVV10 at one k-point, without spin. A cell counts as relaxed if no force is over 0.15 eV/Å. A learned potential proposes how the ions follow a strain or a field, and directions in which it slides are pinned. That can leave one cell's modulus a fifth too high. The moduli are Voigt's averages, an upper bound. Neighbours are counted within 1.32 times the cation's usual distance to its three nearest anions, and their means are over the cations. The mean bond length averages each kind of bond's median. The formation energy is from the elements' crystals and molecules, whose runs had their own cutoff and k-meshes, with no correction. The electrons' responses are plain r²SCAN's. The spectrum is of independent electrons on a finer mesh, with the empty bands raised by HSE06's shift. Tauc's line is fitted where α is 30,000 to 200,000 per cm, and no gap is given where it ends well below the cells' lowest transitions. The index is at 633 nm, from ε∞ in a finite field, with that spectrum's dispersion.", "check_against_measurements": {"summary": "Against measurements on dense films and bulk glasses of oxides and oxynitrides, this method's mean error, and its root-mean-square error in a change, were: density 1% low and 5% (45 cases); Young's modulus 18% low and 21% (29 cases); index 1% high and 3% (34 cases); dielectric constant κ 3% low and 37% (76 cases); Tauc gap 13% low and 23% (31 cases, and 1 with no value). Over amorphous materials of all sorts, they were 1% high and 2% for 50 bond lengths, and 1% high and 13% for 53 coordination numbers. No formation energy or thermal conductivity was compared.", "properties": {"density": {"bar": "met", "least_change_taken_as_resolved": "12%"}, "Young's modulus": {"bar": "missed, with an error in a change of 21% (23% among films), against a bar of 11% and 64% for predicting no change", "least_change_taken_as_resolved": "26%"}, "refractive index": {"bar": "missed, with an error in a change of 4.1% among films, against a bar of 3.5% and 19% for predicting no change", "least_change_taken_as_resolved": "7%"}, "dielectric constant κ": {"bar": "missed, with an error in a change of 37% (45% among films), against a bar of 15% and 90% for predicting no change", "least_change_taken_as_resolved": "57%"}, "mean bond length": {"bar": "missed, with an error in a change of 2.7% among films, against a bar of 2% and 22% for predicting no change", "least_change_taken_as_resolved": "4%"}, "mean coordination number": {"bar": "missed, with an error in a change of 13% (15% among films), against a bar of 10% and 69% for predicting no change", "least_change_taken_as_resolved": "17%"}}}, "atoms_in_the_cell": {"In": 14, "O": 57, "Si": 7, "Zn": 22}, "density_g_per_cm3": 5.565, "youngs_modulus_gpa": 108.25, "mean_coordination": 4.674, "mean_bond_length_angstrom": 2.013, "formation_energy_ev_per_atom": -1.927, "bulk_modulus_gpa": 101.806, "shear_modulus_gpa": 40.917, "failures": [], "structure_from_the_learned_potential": {"cubic_cell_side_angstrom": 10.769, "positions_angstrom": {"In": [[4.88, 8.793, 1.032], [1.266, 1.288, 3.703], [0.409, 8.906, 9.239], [10.311, 2.794, 9.644], [10.316, 6.043, 0.089], [8.074, 0.628, 8.668], [10.04, 7.578, 3.25], [2.657, 4.026, 9.821], [3.665, 3.386, 2.673], [2.828, 9.038, 3.631], [1.504, 8.943, 6.335], [5.917, 0.537, 2.891], [2.632, 3.801, 5.746], [7.889, 7.594, 8.316]], "O": [[1.93, 10.019, 8.204], [7.846, 1.796, 2.683], [9.348, 1.066, 10.324], [5.77, 7.172, 4.705], [10.033, 1.479, 7.862], [6.358, 1.679, 7.565], [1.32, 7.359, 10.638], [4.677, 2.929, 9.299], [10.162, 0.735, 2.19], [1.261, 2.442, 6.664], [5.614, 4.325, 3.477], [3.85, 10.728, 10.72], [3.39, 7.815, 5.614], [9.891, 8.931, 1.618], [2.015, 2.17, 1.878], [7.172, 4.613, 6.215], [1.052, 5.193, 5.889], [9.538, 3.481, 6.232], [8.399, 6.726, 0.981], [3.525, 7.487, 2.411], [8.174, 10.675, 6.571], [10.305, 9.299, 6.965], [0.544, 4.739, 9.287], [9.583, 7.661, 9.617], [5.135, 2.173, 1.751], [4.503, 3.413, 6.658], [0.396, 6.088, 2.113], [6.826, 1.551, 10.254], [2.247, 10.491, 5.09], [1.686, 2.176, 9.692], [7.618, 9.43, 9.378], [8.066, 8.041, 6.31], [10.333, 1.183, 5.099], [5.745, 1.469, 4.758], [10.068, 3.855, 0.712], [8.303, 3.559, 8.587], [1.03, 7.959, 4.399], [0.103, 3.299, 3.485], [3.5, 5.477, 8.686], [3.841, 1.024, 7.537], [9.109, 5.809, 7.481], [5.619, 7.55, 7.308], [1.313, 7.455, 7.826], [9.156, 9.415, 4.41], [1.419, 10.141, 2.532], [3.05, 2.226, 4.417], [6.891, 9.962, 1.449], [3.151, 5.026, 4.03], [4.206, 8.159, 9.845], [5.81, 6.835, 1.381], [4.406, 9.987, 2.709], [9.048, 6.065, 4.212], [5.132, 9.673, 5.732], [6.777, 6.336, 9.663], [2.745, 4.664, 1.063], [0.755, 10.324, 0.042], [6.925, 4.471, 0.655]], "Si": [[0.148, 10.189, 1.534], [5.021, 8.046, 5.884], [6.97, 6.101, 0.525], [8.453, 4.361, 7.182], [8.98, 9.351, 6.042], [4.866, 2.28, 7.794], [10.442, 2.096, 6.432]], "Zn": [[9.548, 2.686, 2.137], [5.009, 1.427, 10.713], [3.885, 0.695, 5.471], [1.886, 1.171, 8.032], [7.489, 6.432, 5.244], [2.098, 6.42, 4.751], [9.015, 0.472, 3.807], [10.293, 4.705, 4.656], [2.211, 0.911, 0.432], [2.187, 6.604, 1.438], [6.687, 3.384, 2.215], [6.393, 0.26, 6.146], [6.819, 3.422, 9.8], [3.66, 9.83, 9.037], [0.976, 4.072, 1.892], [8.325, 8.724, 0.343], [5.041, 6.576, 8.83], [4.907, 6.209, 3.211], [0.32, 5.808, 7.624], [5.915, 3.46, 5.212], [2.574, 7.038, 9.248], [7.978, 0.718, 0.824]]}}, "structure_relaxed_by_dft": {"cubic_cell_side_angstrom": 10.742, "positions_angstrom": {"In": [[4.849, 8.776, 1.018], [1.264, 1.291, 3.697], [0.409, 8.881, 9.218], [10.293, 2.789, 9.632], [10.292, 6.032, 0.094], [8.058, 0.635, 8.653], [9.985, 7.557, 3.234], [2.651, 4.019, 9.795], [3.666, 3.373, 2.67], [2.814, 9.023, 3.622], [1.498, 8.908, 6.32], [5.903, 0.528, 2.89], [2.628, 3.811, 5.741], [7.878, 7.58, 8.298]], "O": [[1.936, 9.984, 8.176], [7.828, 1.777, 2.688], [9.33, 1.066, 10.317], [5.749, 7.172, 4.673], [10.011, 1.474, 7.858], [6.362, 1.694, 7.542], [1.315, 7.347, 10.612], [4.674, 2.93, 9.295], [10.159, 0.744, 2.202], [1.263, 2.446, 6.657], [5.603, 4.316, 3.48], [3.848, 10.669, 10.686], [3.366, 7.799, 5.589], [9.857, 8.917, 1.612], [2.026, 2.164, 1.87], [7.136, 4.598, 6.22], [1.042, 5.184, 5.864], [9.505, 3.47, 6.22], [8.381, 6.713, 0.997], [3.516, 7.483, 2.398], [8.162, 10.662, 6.553], [10.275, 9.274, 6.958], [0.546, 4.725, 9.266], [9.555, 7.642, 9.6], [5.127, 2.162, 1.751], [4.481, 3.395, 6.654], [0.397, 6.079, 2.115], [6.804, 1.539, 10.224], [2.22, 10.475, 5.081], [1.691, 2.172, 9.67], [7.588, 9.418, 9.346], [8.036, 8.023, 6.291], [10.309, 1.177, 5.094], [5.73, 1.461, 4.748], [10.048, 3.858, 0.715], [8.292, 3.552, 8.586], [0.999, 7.953, 4.381], [0.114, 3.284, 3.477], [3.48, 5.452, 8.631], [3.855, 0.989, 7.555], [9.084, 5.801, 7.462], [5.6, 7.517, 7.282], [1.309, 7.435, 7.811], [9.123, 9.391, 4.39], [1.44, 10.122, 2.495], [3.042, 2.231, 4.415], [6.87, 9.924, 1.451], [3.139, 5.012, 4.009], [4.217, 8.132, 9.798], [5.787, 6.82, 1.368], [4.393, 9.965, 2.707], [9.0, 6.04, 4.187], [5.103, 9.659, 5.738], [6.776, 6.306, 9.635], [2.763, 4.66, 1.057], [0.747, 10.306, 0.024], [6.913, 4.453, 0.662]], "Si": [[0.148, 10.169, 1.52], [4.998, 8.026, 5.863], [6.957, 6.083, 0.53], [8.428, 4.349, 7.174], [8.957, 9.328, 6.026], [4.862, 2.271, 7.79], [10.417, 2.092, 6.424]], "Zn": [[9.533, 2.673, 2.121], [4.988, 1.41, 10.693], [3.868, 0.693, 5.464], [1.874, 1.153, 8.015], [7.452, 6.407, 5.236], [2.065, 6.407, 4.686], [8.985, 0.483, 3.812], [10.257, 4.692, 4.635], [2.217, 0.895, 0.426], [2.188, 6.592, 1.432], [6.677, 3.377, 2.222], [6.382, 0.257, 6.137], [6.787, 3.415, 9.777], [3.699, 9.815, 8.96], [0.99, 4.07, 1.892], [8.294, 8.712, 0.341], [5.039, 6.52, 8.798], [4.886, 6.195, 3.191], [0.323, 5.794, 7.599], [5.91, 3.439, 5.211], [2.585, 7.035, 9.224], [7.95, 0.71, 0.826]]}}, "run_times": ["melt and quench on the learned potential PET-MAD-S 1.6 (with VASP's single points, to correct its pressure), 6 runs (97 to 100 atoms): 3,242 to 4,702 s each on 16 vCPUs (AMD EPYC, Intel Xeon).", "r²SCAN+rVV10 relaxation in VASP, 6 runs (97 to 100 atoms): 672 to 5,928 s each on 16 vCPUs (AMD EPYC, Intel Xeon).", "r²SCAN response to a field in VASP, 4 runs (97 to 100 atoms): 1,350 to 3,689 s each on 16 vCPUs (AMD EPYC, Intel Xeon).", "r²SCAN+rVV10 force constants in VASP, 4 runs (97 to 100 atoms): 1,719 to 2,269 s each on 16 vCPUs (AMD EPYC).", "r²SCAN+rVV10 elastic constants in VASP, 6 runs (97 to 100 atoms): 2,787 to 4,817 s each on 16 vCPUs (AMD EPYC).", "HSE06 levels in VASP, 4 runs (97 to 100 atoms): 174 to 329 s each on 16 vCPUs (AMD EPYC, Intel Xeon).", "r²SCAN optical spectrum in VASP, 4 runs (97 to 100 atoms): 1,192 to 1,448 s each on 16 vCPUs (AMD EPYC, Intel Xeon)."]}